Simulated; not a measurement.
{"formula": "TaCoSn", "space_group": "F-43m", "property": "vacancy", "of": {"defect": "Sn vacancy", "ends_as": "Ta on Sn's site beside a vacancy of Ta", "charge": 0}, "method": {"name": "r²SCAN supercell, relaxed in a fixed cell", "program": "dft", "known_error": "In 25 pure metals the vacancy's energy was 0.3 eV from the measured one on average and up to 1.1 eV off, and five vacancies other than O's in compounds with a gap were 0.2 to 1.1 eV too low; no alloy or metallic compound was checked, and of magnetic compounds only two oxides, whose O vacancies were 0.3 and 0.9 eV too high."}, "notes": ["It is in a supercell of 60 atoms that repeats every 11.1 Å.", "In the compound the chemical potential of Sn is at most its element's, and wherever it is lower, the vacancy costs less by as much.", "Only the neutral defect was calculated, though in a crystal with a gap a charged one may cost less.", "The values leave out spin–orbit coupling.", "The remaining notes are on the crystal's structure and ground state.", "In an intermetallic compound, boride, carbide or silicide of a transition metal, the gap in r²SCAN can be too wide as well as too narrow."], "structure": {"cell": {"a": 5.919}, "sites": [["Ta", "4a", 0, 0, 0], ["Co", "4c", 0.25, 0.25, 0.25], ["Sn", "4b", 0.5, 0.5, 0.5]], "relaxed_in": "r²SCAN", "starting_structure": "a calculated one from the Materials Cloud three-dimensional crystals database, as copied in the data set Massive Atomic Diversity"}, "values": {"formation_energy_with_its_atom_put_in_its_element_eV": 5.31, "the_same_with_no_atom_moved_eV": 5.81, "element_as": "grey Sn (space group Fd-3m)", "change_of_net_moment_muB": null}, "ground_state": {"method": "r²SCAN", "program": "dft", "energy_above_hull_meV_per_atom": 0, "magnetic_order": "none"}, "notes_on_the_results": {"notes": ["Relaxing moves the nearest atoms: 4 Co by 0.05 to 0.23 Å inwards; 6 Ta by between 2.60 Å inwards and 0.05 Å outwards. One Ta atom moves into the empty site and leaves its own, so the defect is an antisite beside a vacancy of Ta. The distances that shorten by 0.4 Å or more, to under 3.6 Å, are 2 Co–Ta from 4.91 to 2.55 Å, 4 Ta–Ta from 4.19 to 3.03 Å and 1 Ta–Ta from 5.92 to 3.20 Å.", "It has a moment of 2.00 μB. A state with another net moment lies within 0.02 eV of this one, so its moment is unsure. The crystal's gap in r²SCAN is 1.21 eV, and the vacancy leaves 4.0 empty states in it, about 0.6 eV above the valence band (from 0.3 to 0.9 eV in this cell). Its filled levels lie up to about 0.3 eV above the valence band, so any electrons that it frees lie there or lower.", "A learned potential (PET-OMat) gave DFT its first guess, and found no other low minimum by pushing the atoms around this vacancy. The potential also relaxed nearby atoms of other elements into the empty site. Only its lowest result was a further starting structure for DFT, with one Ta moved in from 3.0 Å away. That led to the lowest form. A form with the site still empty could persist behind a barrier, which wasn't calculated. Such a search can miss a still lower form. Also relaxed: the same site from its first guess, 0.35 eV higher (its largest move is Co's 0.12 Å and its highest filled level lies about 0.4 eV above the valence band)."]}, "run_times": {"this_property": ["The learned potential PET-OMat, relaxations of a supercell with a vacancy (59 atoms, 1 defect position): 26 s on 16 vCPUs (Intel Xeon).", "r²SCAN relaxation in a fixed cell, 3 runs (59 atoms, 2×2×2 k-mesh): from 24 s (6 steps) to 2.9 min (spin-polarised, 9 steps) on 16 vCPUs (AMD EPYC), summing to 4.1 min.", "r²SCAN single point, 6 runs (59 atoms, spin-polarised): from 28 s (2×2×2 k-mesh) to 3.3 min (3×3×3 k-mesh) on 16 vCPUs (AMD EPYC), summing to 8.2 min.", "r²SCAN single point, 2 runs (3 atoms): 5 s (160 k-points) and 7 s (540 k-points) on 4 vCPUs (AMD EPYC).", "r²SCAN relaxation in a fixed cell, 3 runs (2×2×2 k-mesh): from 1.8 min (60 atoms, 4 steps) to 6.1 min (59 atoms, spin-polarised, 5 steps) on 4 vCPUs (Intel Xeon), summing to 11 min.", "r²SCAN single point, 7 runs (59 atoms, 2×2×2 k-mesh, spin-polarised): 2.6 to 15 min each on 4 vCPUs (Intel Xeon), summing to 65 min.", "r²SCAN single point (59 atoms, 3×3×3 k-mesh, spin-polarised): 2.9 min on 16 vCPUs (Intel Xeon).", "Together these used 9.3 vCPU-hours.", "Its runs, timed or not, include those on the perfect crystal, but not any shared ones behind its element's energy.", "Besides those, the learned potential PET-OMat, relaxations with an atom of another element moved into the empty site: 6 min on 16 vCPUs (AMD EPYC), for 64 vacancies at once."]}}